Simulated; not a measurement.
{"formula": "Y2FeAlO6", "space_group": "P2_1/c", "property": "effective masses", "method": {"name": "r²SCAN+U without spin–orbit coupling or phonons, as the bare bands' conductivity masses, averaged over each edge's carriers at 300 K", "program": "The DFT code and BoltzTraP2 26.3.1"}, "notes": ["A carrier's mass is the harmonic mean over directions.", "The distance to the next band is the least at one k-point, among the states within 0.1 eV of the edge.", "The masses are averaged over magnetic domains.", "The moments are held in their order, which a real crystal may have lost at 300 K. Another order, even of nearly the same energy, can halve or double a heavy mass.", "These masses can depend strongly on the U, and with the same U two codes differed by a quarter in one of our tests. Real carriers in such a crystal may hop as small polarons, which are left out.", "The remaining notes are on the crystal's structure and ground state.", "In our tests on oxides, the gap in r²SCAN with a U missed measured ones by 0.5 eV on average, and was about as often too wide as too narrow.", "r²SCAN+U can choose the wrong magnetic order, or give one to a crystal that really has none."], "caution": "Some of these results are doubtful; see the notes after them.", "values": {"electron_mass_mₑ": 16, "electron_masses_by_direction_mₑ": {"at 3° from the normal to the ab plane": 12, "along b": 19, "at 3° from a": 20}, "electron_density_of_states_mass_mₑ": 10, "effective_density_of_conduction_states_at_300_K_per_cm3": 8.1e+20, "distance_to_the_next_conduction_band_of_its_spin_eV": 0.0, "hole_mass_mₑ": 13, "hole_masses_by_direction_mₑ": {"at 6° from the normal to the ab plane": 8.6, "at 6° from a": 17, "along b": 20}, "hole_density_of_states_mass_mₑ": 11, "effective_density_of_valence_states_at_300_K_per_cm3": 9.5e+20, "distance_to_the_next_valence_band_of_its_spin_eV": 0.0}, "structure": {"cell": {"a": 5.236, "b": 5.484, "c": 9.151, "beta": 124.89}, "sites": [["Y", "4e", 0.2339, 0.0634, 0.7498], ["Fe", "2a", 0, 0, 0], ["Al", "2d", 0.5, 0, 0.5], ["O", "4e", 0.1544, 0.1923, 0.4491], ["O", "4e", 0.2566, 0.7065, 0.4466], ["O", "4e", 0.3578, 0.0323, 0.2576]], "relaxed_in": "r²SCAN+U (U = 2.5 eV on Fe)", "starting_structure": "a guess, made by putting other elements into another crystal's structure, and relaxing or resizing it with learned potentials"}, "ground_state": {"method": "r²SCAN+U", "program": "dft", "energy_above_hull_meV_per_atom": 16, "magnetic_order": "antiferromagnetic"}, "notes_on_the_results": {"notes": ["The magnetic cell is twice as large as the crystal's primitive cell. That folds the bands, so the next band can be the same one, brought from another wavevector."], "on_the_method": {"known_error": "We have no test on magnets or on bands as narrow as its electrons' and holes', whose masses depend strongly on the functional and the U, and whose real carriers often hop as small polarons."}}, "run_times": {"this_property": ["r²SCAN+U single point with band energies, 7 runs (40 atoms, 96 k-points, spin-polarised): from 54 s (bands at 34 k-points) to 2.7 min (bands at 291 k-points) on 16 vCPUs (AMD EPYC), summing to 11 min.", "BoltzTraP2, band interpolation and Boltzmann transport (40 atoms, 22 bands, 369 irreducible k-points): 8 s on 4 vCPUs (Intel Xeon).", "Together these used 3.0 vCPU-hours."]}}